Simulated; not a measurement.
{"formula": "ZrCoBi", "space_group": "F-43m", "property": "point defect", "of": {"defect": "Zr vacancy"}, "method": {"name": "r²SCAN supercell at one k-point, searched from several starting structures in PBEsol, corrected for its size, and set against HSE06's band edges", "program": "VASP 6.6.1, with our DFT code for the band edges and the permittivity, and pydefect 0.10.1 for the correction", "known_error": "This sort of defect wasn't checked systematically, but donors' levels deeper than 0.1 eV were 0.4 eV from measured ones on average, and anion vacancies' 0.6 eV; formation energies were 0.5 eV off for Schottky and Frenkel pairs, nearly all in halides, and a like calculation of neutral oxygen vacancies was 0.8 eV off."}, "caution": "Some of these results are doubtful; see the notes after them.", "structure": {"cell": {"a": 6.184}, "sites": [["Zr", "4a", 0, 0, 0], ["Co", "4c", 0.25, 0.25, 0.25], ["Bi", "4b", 0.5, 0.5, 0.5]], "relaxed_in": "r²SCAN", "starting_structure": "a calculated one from the Materials Project"}, "values": {"host_band_gap_eV": 1.31, "stable_charges": [0, -1, -3, -4], "further_charges_may_be_stable": true, "transition_levels": [{"charges": "0/-1", "above_valence_band_eV": 0.58, "below_conduction_band_eV": 0.73}, {"charges": "-1/-3", "above_valence_band_eV": 1.01, "below_conduction_band_eV": 0.3}, {"charges": "-3/-4", "above_valence_band_eV": 1.13, "below_conduction_band_eV": 0.18}], "formation_energy_with_fermi_level_at_valence_band_top_eV": {"0": 1.96, "-1": 2.54, "-2": 3.56, "-3": 4.56, "-4": 5.7}, "formation_energy_with_fermi_level_in_mid_gap_eV": 1.88, "growth_for_these_energies": {"favours_the_defect": "most", "chemical_potentials_from_elements_at_0_K_eV": {"Zr": -1.26}, "in_equilibrium_with": ["elemental Bi", "elemental Co"]}, "opposite_growth": {"chemical_potentials_from_elements_at_0_K_eV": {"Zr": -0.39}, "in_equilibrium_with": ["solid ZrCo from the Materials Project", "solid Zr₅CoBi₃ (structure by analogy)"], "adds_to_formation_energy_eV": 0.87}, "unpaired_electrons": {"0": 2, "-1": 3, "-3": 1, "-4": 0}, "capture_of_a_carrier": {"charge_before": 0, "captures": "electron", "zero_phonon_line_eV": 0.73, "relaxation_energy_eV": 0.14, "mean_phonon_energy_meV": 21, "huang_rhys_factor": 7.0, "classical_barrier_to_nonradiative_capture_eV": 0.61, "emission_peak_if_radiative_eV": 0.59, "emission_width_at_300_K_eV": 0.21}}, "ground_state": {"method": "r²SCAN", "program": "our DFT code", "energy_above_hull_meV_per_atom": 0, "magnetic_order": "none"}, "notes_on_the_results": {"notes": ["Charges from +2 to −4 were calculated, in a supercell of 48 atoms whose images lie 10.7 Å apart. There, at one mean-value k-point, away from Γ, VASP relaxed 18 defect structures with PBEsol, and then, with r²SCAN, the best at each charge that the defect held. A relaxation stops, often at its first step in the second functional, once it is predicted to gain under 4 meV more in the first or 8 meV in the second, and that gain is counted. One that runs out of steps may have up to 50 meV left. The size correction (after Kumagai and Oba) uses a static permittivity of 28.", "Aligned by the mean electrostatic potential, HSE06's valence-band top lies 0.26 eV below r²SCAN's, and its conduction-band bottom 0.08 eV below r²SCAN's, whose gap is 1.13 eV with the supercell's settings. These values leave out spin–orbit coupling, which narrows the ground state's gap by 0.03 eV. Unless it is said below, a deep level stays put while those edges move, so its depth changes by that edge's shift.", "The level (−1/−3) takes more than one electron at once, but there the charge −2 lies 0.01 eV higher, so near that a negative U isn't shown. No positive state was found to be stable in the gap (though the crossing (+2/0) lies only 0.06 eV inside the valence band).", "At a charge of 0, with two unpaired electrons and 79% of the atoms' spin on four Co, its 4 nearest Co (at first 2.68 Å away) move about 0.05 Å inwards, and its 6 nearest Bi (at first 3.09 Å away) move by under 0.05 Å on average. At a charge of −1, with three unpaired electrons and 83% of the atoms' spin on four Co, its 4 nearest Co (at first 2.68 Å away) move by under 0.05 Å on average, and its 6 nearest Bi (at first 3.09 Å away) move about 0.05 Å inwards. At a charge of −3, with one unpaired electron and 62% of the atoms' spin on one Co, its 4 nearest Co (at first 2.68 Å away) move about 0.15 Å outwards, and its 6 nearest Bi (at first 3.09 Å away) move about 0.1 Å inwards. At a charge of −4, its 4 nearest Co (at first 2.68 Å away) move about 0.2 Å outwards, and its 6 nearest Bi (at first 3.09 Å away) move about 0.15 Å inwards.", "At a charge of 0 the defect can capture an electron from the conduction-band bottom, which frees 0.73 eV. The atoms then move, by 1.6 amu^½ Å in mass-weighted distance, and give 0.14 eV to phonons, so the emission peaks at 0.59 eV. Of that relaxation, 0.04 eV is the correction for the cell's size, mostly for the ions' polarisation beyond it. The motion and its forces are only those within the cell. By the forces that set off that motion, the phonons' mean energy is 21 meV, and so the Huang–Rhys factor is 7.0. That makes the band 0.13 eV wide at half its height in the cold, and 0.21 eV at 300 K. The two states' parabolas cross 0.61 eV up, which is the classical barrier to capture without light. Any error in HSE06's gap passes into these energies. Stiff modes rule the phonons' mean energy, so the Huang–Rhys factor is a lower bound. In our tests in GaN, this method's emission peaks were 0.15 to 0.9 eV too low.", "That near the conduction-band bottom, and at so high a charge, (−3/−4) may not lie in the gap at all, given the error of the correction for the cell's size.", "These numbers aren't settled, and are only for information. With the Fermi level at the valence-band top, the formation energy came out at 2.08 eV at a charge of +2.", "The size correction reaches 2.3 eV, so the energy at a charge of −3 and −4 is less sure. Each charge's spin was chosen in PBEsol, at a k-point that splits degenerate levels, so a higher one may be the true one. HSE06 may make the gap of a non-magnetic compound of Co far too wide, as it does pyrite's by over 1 eV, so levels may lie nearer one edge or both than is given. The edges' error also passes into the formation energies of charged states, and of those with a shallow or localised carrier.", "The remaining notes are on the crystal's structure and ground state.", "Spin–orbit coupling narrows the gap in r²SCAN little, if at all. In our tests on such compounds of Pb, Bi or Po, that gap was typically 20 to 30% narrower than HSE06's, which may itself be too wide."]}, "run_times": {"this_property": ["Our DFT code, r²SCAN single point (3 atoms, 6×6×6 k-mesh): 4 s on 4 vCPUs (AMD EPYC).", "Our DFT code, HSE06 single point with band energies (3 atoms, 6×6×6 k-mesh, bands at 2 k-points): 18 s on 16 vCPUs (AMD EPYC).", "Our DFT code, r²SCAN single point with band energies (3 atoms, 7×7×7 k-mesh, bands at 4 k-points): 5 s on 4 vCPUs (AMD EPYC).", "Our DFT code, r²SCAN DFPT Γ-point phonons, permittivity and Born charges with their ground state (3 atoms, 6×6×6 k-mesh, further k-points of its own for the field's response): 10 s on 4 vCPUs (AMD EPYC).", "pydefect, finite-size charge corrections, 23 runs: 2 to 3 s each on 4 vCPUs, summing to 47 s.", "Its runs, timed or not, include those on the perfect crystal, and any on an element, but not those behind its hull of competing phases."]}}